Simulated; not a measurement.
{"series": "Interstitial O, in a stack of amorphous HfO₂ between Ti₃AlC(001) electrodes, by its depth", "what_changes": "its depth", "about": "These values are gathered from the members' own records, and the series may have further members that aren't given here. A pair of members is compared in the methods that have both. The methods disagree on it if two put it in opposite orders, each by more than any stated margin, and it's otherwise too close to tell if one is within that margin. Signs are counted likewise. A percentage is null where the mean size is within the margin. Agreement between methods doesn't show that they're right.", "quantities": [{"quantity": "the formation energy at the electrode's Fermi level, with atoms from their elements, in eV", "methods_and_checks": ["Plane-wave PAW DFT, with waves that fade out about a cutoff of 510 eV and end at 561, a shifted 2×2×1 k-mesh and 0.2 eV of Gaussian smearing, extrapolated to none. The meta-GGA r²SCAN relaxed all the atoms, and so did the screened hybrid HSE06 for a defect that was put over 3.5 Å into the oxide. The other values, with the meta-GGA LAK's and the GGA PBEsol's, are single points on r²SCAN's structures. Each functional's last run had a search for lower electronic states, and a free spin unless a note says otherwise. A hybrid gives the oxide the widest gap of these, and is the least suited to the metal. Against 10 measured barriers for electrons, in stacks with stoichiometric interfaces, HSE06 was 1.34 eV off on average (42% of their size), mostly too low. That failed our check, as it did no better between like cases than predicting no change. Against 8 measured barriers for electrons, in stacks with oxidised interfaces, HSE06 was 0.80 eV off on average (25% of their size), mostly too low. That failed our check, as it did no better between like cases than predicting no change. A defect's shift of the barrier had the measured sign in 9 of 9 cases in HSE06, as a median over sites, though 7 of those medians were under 0.1 eV. No formation energy or size of a shift was checked. The members also differ in their sites' own bonding. The cell is neutral, so any charge on the defect comes from the electrodes, whose Fermi level sets it. Every value is for this cell's 7.2 × 10¹³ defects per cm², with no correction to a lone defect. Inside the oxide that density favours smaller charges, lowers a positive defect's levels and raises a negative one's. No value has vibrations or temperature."], "members": [{"member": "4.0 Å inside the electrode from interface 1", "note": "In r²SCAN and PBEsol the oxide's inner atoms hold a little charge at the Fermi level, in the tails of the electrode's states or in states of their own. With a free spin HSE06 makes a false magnet of this electrode (0.10 μB on its average atom), so its values here have no spin.", "HSE06": -4.22, "LAK": -4.06, "r²SCAN": -4.36, "PBEsol": -4.35}, {"member": "1.2 Å from the electrode's outer plane at interface 1", "note": "The barrier's shift is this form's, and not the defect's in general. In r²SCAN another form is 0.07 eV higher, and at this cell's density shifts it by +0.03 eV instead of −0.10. In r²SCAN and PBEsol the oxide's inner atoms hold a little charge at the Fermi level, in the tails of the electrode's states or in states of their own. With a free spin HSE06 makes a false magnet of this electrode (0.10 μB on its average atom), so its values here have no spin. In LAK the spins of far atoms differ from the clean stack's, which adds noise to that energy.", "HSE06": -4.72, "LAK": -4.71, "r²SCAN": -4.92, "PBEsol": -4.75}, {"member": "9.1 Å from the electrode's outer plane at interface 1, in the amorphous HfO₂", "note": "Its charge state is −2 in HSE06, LAK and r²SCAN. In HSE06 the bonding also changed over 5 Å from the defect (Hf130–O248), which is particular to this model, and the bands' shifts include that dipole. In r²SCAN the oxide's inner atoms hold a little charge at the Fermi level, in the tails of the electrode's states or in states of their own. By a continuum model that is good to about a factor of two, with a charge of −2 its periodic copies raise the formation energy by roughly 0.1 eV, against a lone defect's between the same electrodes. With a free spin HSE06 makes a false magnet of this electrode (0.10 μB on its average atom), so its values here have no spin. In LAK and r²SCAN the spins of far atoms differ from the clean stack's, which adds noise to that energy.", "HSE06": -4.46, "LAK": -4.95, "r²SCAN": -4.82}, {"member": "1.8 Å from the electrode's outer plane at interface 2", "note": "In r²SCAN and PBEsol the oxide's inner atoms hold a little charge at the Fermi level, in the tails of the electrode's states or in states of their own. With a free spin HSE06 makes a false magnet of this electrode (0.10 μB on its average atom), so its values here have no spin.", "HSE06": -5.28, "LAK": -5.45, "r²SCAN": -5.48, "PBEsol": -5.17}], "agreement": {"margin": 0.05, "all methods": {"on_each_member's_sign": {"agree": 4, "disagree": 0}, "on_each_pair's_order": {"agree": 5, "disagree": 1}}, "LAK against HSE06": {"on_each_member's_sign": {"agree": 4, "disagree": 0}, "on_each_pair's_order": {"agree": 5, "disagree": 1}, "mean_difference": -0.123, "mean_absolute_difference_as_percent_of_the_mean_size": 4.4, "mean_absolute_difference_in_changes_between_members_as_percent_of_their_mean_size": 61.9}, "r²SCAN against HSE06": {"on_each_member's_sign": {"agree": 4, "disagree": 0}, "on_each_pair's_order": {"agree": 6, "disagree": 0}, "mean_difference": -0.225, "mean_absolute_difference_as_percent_of_the_mean_size": 4.8, "mean_absolute_difference_in_changes_between_members_as_percent_of_their_mean_size": 19.2}, "PBEsol against HSE06": {"on_each_member's_sign": {"agree": 3, "disagree": 0}, "on_each_pair's_order": {"agree": 3, "disagree": 0}, "mean_difference": -0.0167, "mean_absolute_difference_as_percent_of_the_mean_size": 1.9, "mean_absolute_difference_in_changes_between_members_as_percent_of_their_mean_size": 22.6}}}, {"quantity": "the shift of the electron barrier at the nearer interface, in eV", "methods_and_checks": ["Plane-wave PAW DFT, with waves that fade out about a cutoff of 510 eV and end at 561, a shifted 2×2×1 k-mesh and 0.2 eV of Gaussian smearing, extrapolated to none. The meta-GGA r²SCAN relaxed all the atoms, and so did the screened hybrid HSE06 for a defect that was put over 3.5 Å into the oxide. The other values, with the meta-GGA LAK's and the GGA PBEsol's, are single points on r²SCAN's structures. Each functional's last run had a search for lower electronic states, and a free spin unless a note says otherwise. A hybrid gives the oxide the widest gap of these, and is the least suited to the metal. Against 10 measured barriers for electrons, in stacks with stoichiometric interfaces, HSE06 was 1.34 eV off on average (42% of their size), mostly too low. That failed our check, as it did no better between like cases than predicting no change. Against 8 measured barriers for electrons, in stacks with oxidised interfaces, HSE06 was 0.80 eV off on average (25% of their size), mostly too low. That failed our check, as it did no better between like cases than predicting no change. A defect's shift of the barrier had the measured sign in 9 of 9 cases in HSE06, as a median over sites, though 7 of those medians were under 0.1 eV. No formation energy or size of a shift was checked. The members also differ in their sites' own bonding. The cell is neutral, so any charge on the defect comes from the electrodes, whose Fermi level sets it. Every value is for this cell's 7.2 × 10¹³ defects per cm², with no correction to a lone defect. Inside the oxide that density favours smaller charges, lowers a positive defect's levels and raises a negative one's. No value has vibrations or temperature."], "members": [{"member": "4.0 Å inside the electrode from interface 1", "note": "In r²SCAN and PBEsol the oxide's inner atoms hold a little charge at the Fermi level, in the tails of the electrode's states or in states of their own. With a free spin HSE06 makes a false magnet of this electrode (0.10 μB on its average atom), so its values here have no spin.", "HSE06": -0.01, "LAK": -0.01, "r²SCAN": 0.0, "PBEsol": 0.0}, {"member": "1.2 Å from the electrode's outer plane at interface 1", "note": "The barrier's shift is this form's, and not the defect's in general. In r²SCAN another form is 0.07 eV higher, and at this cell's density shifts it by +0.03 eV instead of −0.10. In r²SCAN and PBEsol the oxide's inner atoms hold a little charge at the Fermi level, in the tails of the electrode's states or in states of their own. With a free spin HSE06 makes a false magnet of this electrode (0.10 μB on its average atom), so its values here have no spin. In LAK the spins of far atoms differ from the clean stack's, which adds noise to that energy.", "HSE06": -0.11, "LAK": -0.12, "r²SCAN": -0.1, "PBEsol": -0.08}, {"member": "1.8 Å from the electrode's outer plane at interface 2", "note": "In r²SCAN and PBEsol the oxide's inner atoms hold a little charge at the Fermi level, in the tails of the electrode's states or in states of their own. With a free spin HSE06 makes a false magnet of this electrode (0.10 μB on its average atom), so its values here have no spin.", "HSE06": 0.1, "LAK": 0.1, "r²SCAN": 0.1, "PBEsol": 0.09}], "agreement": {"margin": 0.02, "all methods": {"on_each_member's_sign": {"agree": 2, "disagree": 0, "too_close_to_tell": 1}, "on_each_pair's_order": {"agree": 3, "disagree": 0}}, "LAK against HSE06": {"on_each_member's_sign": {"agree": 2, "disagree": 0, "too_close_to_tell": 1}, "on_each_pair's_order": {"agree": 3, "disagree": 0}, "mean_difference": -0.00333, "mean_absolute_difference_as_percent_of_the_mean_size": 4.5, "mean_absolute_difference_in_changes_between_members_as_percent_of_their_mean_size": 4.8}, "r²SCAN against HSE06": {"on_each_member's_sign": {"agree": 2, "disagree": 0, "too_close_to_tell": 1}, "on_each_pair's_order": {"agree": 3, "disagree": 0}, "mean_difference": 0.00667, "mean_absolute_difference_as_percent_of_the_mean_size": 9.1, "mean_absolute_difference_in_changes_between_members_as_percent_of_their_mean_size": 4.8}, "PBEsol against HSE06": {"on_each_member's_sign": {"agree": 2, "disagree": 0, "too_close_to_tell": 1}, "on_each_pair's_order": {"agree": 3, "disagree": 0}, "mean_difference": 0.01, "mean_absolute_difference_as_percent_of_the_mean_size": 22.7, "mean_absolute_difference_in_changes_between_members_as_percent_of_their_mean_size": 19.0}}}]}